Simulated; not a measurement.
{"formula": "BaPtZn3", "space_group": "Cmcm", "property": "orbital make-up of the electronic states", "method": {"name": "r²SCAN, with Löwdin's projections of the states", "program": "our DFT code", "known_error": "In our tests on 61 crystals, our DFT code and VASP agreed within 0.05 eV on a centre and 1 point on a share nine times in ten, but another choice of orbitals often changes a share by 10 to 60% of itself, and typically moves a centre by 0.1 eV, or by 0.3 for an early metal's d and 0.7 for a metal's p."}, "notes": ["Our DFT code projects the states on free atoms' orbitals, made orthogonal by Löwdin's method, and our own script averages over energy, so counts and shares are approximate.", "A shell's centre is the mean energy of the middle 80% of its filled states, over all its element's atoms, and its marks are the means around their 10% and 90% points. Its count includes its share of the bonds, so a formally empty shell has one too.", "In our tests against measurement (in arXiv:1505.05245 and arXiv:2007.11150), r²SCAN put the d states of Zn and Cd 1.6 to 3.2 eV too high.", "Energies are from the Fermi level, and states are counted down to −12 eV, or −17 for Ba 5p and Zn 3d. A shell may have gaps between its marks, so its centre is a mean and needn't be a level. Weight in a distant band can pull a mark far out, and the centre too.", "Densities of states are of both spins, and are converged to about 5%, except beside narrow peaks and in dips. Those at the Fermi level are averaged over about 0.1 eV, so beside a steep edge they take in its tail.", "The empty d shell of Ba is projected on for the shares, and not for the counts.", "The d shell of Ba is wide enough to take in part of the neighbours' states, so its weight at the Fermi level can be too high.", "These states are calculated without spin–orbit coupling, which would split Ba 5p and Pt 5d."], "caution": "Some of these results are doubtful; see the notes after them.", "values": {"filled_shells": {"Ba 5p": {"electrons_per_atom": 6.0, "centre_eV": -13.98, "lower_mark_eV": -14.2, "upper_mark_eV": -13.8}, "Pt 5d": {"electrons_per_atom": 9.4, "centre_eV": -3.46, "lower_mark_eV": -5.5, "upper_mark_eV": -2.2}, "Zn 3d": {"electrons_per_atom": 10.0, "centre_eV": -7.43, "lower_mark_eV": -8.0, "upper_mark_eV": -6.9}}, "states_at_the_fermi_level_per_eV_per_atom": 0.43, "mean_states_per_eV_per_atom_in_ranges_from_the_fermi_level": {"−1.5 to 0 eV": 0.39, "−0.3 to 0 eV": 0.42, "0 to 0.3 eV": 0.44, "0 to 1.5 eV": 0.49}, "shares_at_the_fermi_level_percent": {"Ba 5d": 34, "Pt 5d": 11, "Zn 3d": 1, "the rest": 54}, "states_at_the_fermi_level_per_eV_per_atom_of_its_element": {"Ba 5d": 0.74, "Pt 5d": 0.23, "Zn 3d": 0.007}}, "structure": {"cell": {"a": 4.345, "b": 17.111, "c": 5.975}, "sites": [["Ba", "4c", 0, 0.0761, 0.25], ["Pt", "4c", 0, 0.828, 0.25], ["Zn", "4c", 0, 0.4155, 0.25], ["Zn", "8f", 0, 0.2886, 0.0204]], "relaxed_in": "r²SCAN", "starting_structure": "a calculated one from the Alexandria database"}, "ground_state": {"method": "r²SCAN", "program": "our DFT code", "energy_above_hull_meV_per_atom": 37, "magnetic_order": "none"}, "notes_on_the_results": {"notes": ["Within 1.5 eV of the Fermi level the density of states, per eV and atom and averaged over about 0.1 eV, is highest (0.62) at +1.20 eV. Within 1.5 eV of the Fermi level it is lowest (0.30) at −1.10 eV.", "The rest of the states lies in shells that aren't named, such as most elements' outer s, or in no orbital, as between the atoms. At the Fermi level it is so large that the named shells are a poor description. Most metals' empty p shells aren't projected on, so their neighbours' counts and shares take in part of that weight.", "The remaining notes are on the crystal's structure and ground state.", "Another structure of this formula, one from OQMD in space group Imma, lies 36 meV per atom below the crystal."]}, "run_times": {"this_property": ["Our DFT code, r²SCAN single point with density of states, 2 runs (10 atoms, 486 k-points, 2,816-point k-mesh for the density of states): 32 to 59 s each on 16 vCPUs.", "Of these, the runs added for the analysis of the shells (methods run: r²SCAN) used 16 vCPU-minutes.", "Of these, the runs added for the analysis of the Fermi level (methods run: r²SCAN) used 8.5 vCPU-minutes.", "A calculation may also rest on runs that weren't added for it."]}}